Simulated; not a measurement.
{"step": "Al(CH3)2* → Al(CH3)* + CH3*", "face": "η₂-CuAl(001)", "about": "Part of a network of reactions for the thermal atomic layer deposition of CuAl on itself. The slab was cut from the crystal at rev-vdW-DF2's lattice (a = 12.064, b = 4.085, c = 6.914 Å), and is 11.3 Å thick, with its lowest 70% of atoms held and Al and Cu outermost. That cell is monoclinic, with β = 124.9°. In rev-vdW-DF2 it had the lowest surface energy of 43 endings of 6 low-index faces that aren't polar, each in its smallest cell, at chemical potentials midway between those of the film's equilibria with its two neighbouring solids. In rev-vdW-DF2's tests of this slab with Cl, CO and an adatom, a finer k-mesh than the energies' moved an energy of adsorption by up to 0.02 eV (1.6%), a wider cell (where the site was the same) by 0.01 eV (1.1%), and more held layers by 0.05 eV (3.6%), where the percentages are of those energies' mean size. The film is taken to be this form of the crystal, though it may grow in another, or be amorphous.", "method": "Plane-wave PAW DFT in our DFT code. rev-vdW-DF2 made the structures and vibrations, from starts that learned potentials proposed, and r²SCAN+rVV10, optB88-vdW and RPBE are single points on those structures. optB88-vdW is close kin to rev-vdW-DF2, so their agreement shows little, and RPBE has no dispersion, so it binds large fragments too weakly. A star marks what is adsorbed. Each fragment is alone in its cell on a clean face, where a film that grows is crowded and rough. Energies are electronic, with no zero-point energy unless they say so. The slab is Al60Cu55, with its lowest 80 atoms held, in a cell of 1.23 nm² by 30 Å, with a dipole correction. Its k-mesh is 2×2 shifted for structures and 3×3 shifted for energies, which are extrapolated from a Gaussian smearing of 0.2 eV. Each energy had a search for lower electronic states. rev-vdW-DF2's also tested for a magnet, and the other methods have spin only where it found one. Wavenumbers are with the slab held still, so by the reduced mass the stretch of a bond to one of its atoms is too low, by up to about half where that atom is much the lighter. Reactants and products are each at their lowest found, and apart, from runs that aren't among those timed here. Atoms count as bonded within 1.22 times the sum of their covalent radii plus 0.1 Å, and hollows of different stacking aren't told apart.", "search": "The learned potential PET-MAD began 18 scans and 40 guesses with the bonds half made, and refined the lowest, which it also tried at 24 other places. Another learned potential climbed from 32 copies of the lowest tops. DFT tried 4 of the lowest paths, and a lower one may exist. Moves between sites and conformers are taken to be faster than the step. One calculator jumped between all these structures, which is the likely cause of any warning on its trajectory's energy.", "known_errors": ["Against 15 barriers of small molecules on Ru, Rh, Ir and NiAl, derived from measurements (three are those of functionals that match molecular beams, one of them RPBE), the mean absolute error was 0.41 eV (46% of the mean size) in rev-vdW-DF2, 0.50 (55%) in r²SCAN+rVV10, 0.35 (39%) in optB88-vdW and 0.16 (18%) in RPBE. On average rev-vdW-DF2 put the 7 from the gas 0.56 eV (77%) too low, the 5 splittings on the surface 0.29 eV (31%) too low and the 3 recombinations 0.28 eV (22%) too high. In rev-vdW-DF2, 29 differences between them of over 0.2 eV (0.87 on average) were 58% off, and 86% had the right sign. So rev-vdW-DF2 missed our pass mark (0.2 eV and 25%, with differences under 50% off and 85% right in sign). RPBE met it. Trends between faces are barely tested. No measured case had a halogen, a precursor or a large ligand, or was on Mo or a silicide.", "In all 26 whole reactions that were checked against tabulated enthalpies (of metal halides, carbonyls and RuO₄), all four methods put the way from the gaseous precursor to the film too far uphill, by a mean 1.6 to 1.9 eV a molecule (47% to 57% of the mean size). Their spread doesn't show this error, and how it's shared among the steps is unknown.", "A random 162 steps were searched again on PET-MAD alone, about three times as hard and from another seed. In rev-vdW-DF2 its top was over 0.1 eV lower (about 14% of a typical barrier) in 24, and that much higher in 11. Only 10 of the lower ones were converged saddles that lead to the products, and those were at most 0.5 eV lower.", "As a test of the program alone, VASP made r²SCAN+rVV10 single points on the same structures for 1099 steps of smaller fragments without spin. Its barriers differed from our DFT code's by a mean 0.004 eV (0.6% of their mean size), and by at most 0.03."], "outcome": "The top is a saddle that was converged on DFT's forces, with a negative curvature along its mode. DFT relaxations from its two sides gave the structures before and after it. Those could stop at 0.05 eV/Å, so either may be a shelf and no true minimum.", "top_above_the_reactants_eV": {"rev-vdW-DF2": 0.36, "r²SCAN+rVV10": 0.47, "optB88-vdW": 0.32, "RPBE": 0.3, "range": "0.17 eV, 47% of their mean size (0.15 eV without RPBE)"}, "reaction_energy_eV": {"rev-vdW-DF2": -0.18, "r²SCAN+rVV10": 0.06, "optB88-vdW": -0.29, "RPBE": -0.4, "range": "0.46 eV, 198% of their mean size (0.35 eV without RPBE)", "signs": "differ"}, "rates": {"about": "By transition-state theory, at kT/h over the highest in free energy of the top and the two sides, with no tunnelling, diffusion or count of equivalent paths. Where two fragments meet, a constant is per site, and is to be multiplied by both coverages. The adsorbate's atoms vibrate harmonically on a rigid slab, with imaginary modes and those under 50 cm⁻¹ raised to that, which understates the entropy of what is loosely bound.", "°C": [200, 300, 400], "forward": {"rev-vdW-DF2_zero_point_change_to_the_top_eV": -0.01, "rev-vdW-DF2_prefactor_over_the_top_at_300_°C_per_s": "2.3e+13", "log10_rate_constant_per_s": {"rev-vdW-DF2": [9.5, 10.2, 10.7], "r²SCAN+rVV10": [8.4, 9.3, 9.9], "optB88-vdW": [10.1, 10.7, 11.1], "RPBE": [10.3, 10.8, 11.2], "range": [1.9, 1.5, 1.3], "range_without_RPBE": [1.7, 1.4, 1.2]}}, "backward": {"rev-vdW-DF2_zero_point_change_to_the_top_eV": 0.0, "rev-vdW-DF2_prefactor_over_the_top_at_300_°C_per_s": "2.2e+12", "log10_rate_constant_per_s": {"rev-vdW-DF2": [6.5, 7.5, 8.3], "r²SCAN+rVV10": [7.9, 8.7, 9.2], "optB88-vdW": [5.9, 7.1, 7.9], "RPBE": [4.9, 6.2, 7.1], "range": [3.0, 2.5, 2.1], "range_without_RPBE": [2.0, 1.6, 1.3]}}}, "in_rev-vdW-DF2": {"apart": {"Al(CH3)2*": "Al to 3 Al and 2 Cu; C to 1 Al", "Al(CH3)*": "Al to 3 Al and 1 Cu", "CH3*": "C to 1 Al"}, "along_the_path": {"before": {"eV_against_the_top_on_the_structures_mesh": -0.38, "parting_Al1–C2_Å": 2.14, "bonded": "Al to 3 Al and 2 Cu; C to 1 Al"}, "top": {"eV_against_the_top_on_the_structures_mesh": 0.0, "parting_Al1–C2_Å": 3.56, "bonded": "Al to 2 Al and 2 Cu; C to 1 Al"}, "after": {"eV_against_the_top_on_the_structures_mesh": -0.38, "parting_Al1–C2_Å": 4.52, "bonded": "Al to 3 Al and 2 Cu; C to 1 Al"}}, "at_the_top": {"bonds_to_the_slab_Å": {"Al1–Al(s)": [2.46, 2.66], "Al1–Cu(s)": [2.68, 2.82], "C2–Al(s)": [2.0]}, "own_bonds_Å": {"C2–H3": 1.1, "C2–H4": 1.1, "C2–H5": 1.1, "Al1–C6": 1.98, "C6–H7": 1.1, "C6–H8": 1.1, "C6–H9": 1.1}, "bader_charge_e": "not given, as its basins were doubtful", "work_function_eV": {"clean": 4.09, "with_it": 4.23}, "d_band_centre_of_the_bonded_atoms_when_clean_eV": -3.82, "largest_move_of_a_slab_atom_Å": 0.6, "wavenumbers_cm-1": "54i 27 63 80 103 113 126 174 233 460 610 611 623 630 649 1146 1151 1386 1388 1396 1400 2912 2940 2987 2996 3016 3028", "structure_Å": "Al1 0.00 0.00 1.31; C2 -2.37 2.47 2.29; H3 -3.11 3.19 2.66; H4 -1.46 2.60 2.89; H5 -2.77 1.45 2.47; C6 0.83 0.13 3.10; H7 1.79 0.67 3.08; H8 0.14 0.65 3.79; H9 1.00 -0.89 3.49; Cu(s) -0.62 1.26 -1.13; Cu(s) 0.43 -1.14 -1.07; Al(s) 1.77 1.04 -0.39; Al(s) -1.97 -0.87 0.12; Al(s) -2.03 2.84 0.36"}}, "run_times": ["a search for a fragment's poses with the learned potential PET-MAD (124 atoms): 953 s on 16 vCPUs (AMD EPYC).", "a search for a step's saddles with the learned potential PET-MAD (124 atoms): 2,505 s on 16 vCPUs (Intel Xeon).", "rev-vdW-DF2 search for a saddle and its ends in our DFT code, with the learned potential PET-MAD choosing the steps, 2 runs (124 atoms): 629 to 1,013 s each on 16 vCPUs (AMD EPYC).", "rev-vdW-DF2 relaxation of a slab in our DFT code (115 atoms): 109 s on 16 vCPUs (Intel Xeon).", "rev-vdW-DF2 single point on a slab in our DFT code, with a search for lower electronic states, 3 runs (115 to 124 atoms): 36 to 1,035 s each on 16 vCPUs (AMD EPYC, Intel Xeon).", "r²SCAN+rVV10 single point on a slab in our DFT code, with a search for lower electronic states, 2 runs (115 to 124 atoms): 228 to 250 s each on 16 vCPUs (AMD EPYC).", "optB88-vdW single point on a slab in our DFT code, with a search for lower electronic states, 2 runs (115 to 124 atoms): 135 to 236 s each on 16 vCPUs (Intel Xeon).", "RPBE single point on a slab in our DFT code, with a search for lower electronic states, 2 runs (115 to 124 atoms): 85 to 169 s each on 16 vCPUs (AMD EPYC, Intel Xeon).", "searches for saddles and their ends with a learned potential, and not DFT (124 atoms): 36 s on one shared H100.", "rev-vdW-DF2 force constants of an adsorbate by finite differences in our DFT code, 2 runs (124 atoms): 885 to 967 s each on 16 vCPUs (AMD EPYC, Intel Xeon)."]}